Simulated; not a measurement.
{"material": "amorphous SiO₂/largely crystalline HfO₂ with an oxide layer of 50% Lu and 50% Mo", "family": "dipole layers between amorphous silica and largely crystalline hafnia", "design": {"dopant": "Lu", "codopant": "Mo", "share": 50}, "added_cations_1e14_per_cm2": {"Lu": 3.63, "Mo": 3.63}, "method": "Learned potentials made this structure. NEP89 quenched the two films, and PET-MAD relaxed them, and then, with every mass set to 25 u, melted the middle of the stack at 5000 K, held it at 3200 K for 4.5 ps, cooled it to 1400 K in 9 ps and then to 100 K, and relaxed it. r²SCAN at 500 eV (PAW, Γ point, dipole correction) then relaxed it for up to 12 steps, towards 0.12 eV/Å. Atoms tagged 0 stayed where the potentials put them, and those tagged 2 moved as one body. The undoped stacks' and crystalline oxides' values were calculated beforehand in the DFT code, with the same PAW files. A threshold shift is the vacuum step of a blank, which is the same stack with a layer of HfO₂, less this stack's.", "check_against_measurements": "This method missed its check: for six elements, differences between mean shifts were 0.32 V off, where 0.25 was allowed and predicting no change gives 0.44. That supports a large change's direction, and not its size. The other quantities are unchecked. No measured shift was compared for Lu. No measured shift was compared for Mo.", "limits": "There is no silicon channel, gate metal or fixed charge, and the layer was put at the interface by hand. The potentials have no explicit long-range electrostatics. PET-MAD's energies favour large dipoles more than r²SCAN's do, so it probably exaggerates differences between layers. The slab's free faces can set its gap. The melt's height is fixed by an assumed volume for each oxide, which the added thickness mostly repeats.", "note": "This is one small glass. Its step scatters from glass to glass by 0.6 to 1.2 V, depending on the layer, so only the mean of many is a prediction. A state's shares are as the DFT code divides it among the atoms, and another division would give other shares.", "zero_of_the_shifts": "The blank only adds HfO₂ to HfO₂, which should shift nothing, yet its vacuum step lies 0.26 ± 0.05 V from that of the stack with no layer, for an unknown cause. So the zero of these shifts is unsure by about that much, and those from the blank were mostly more negative than the measured ones. This layer's mean shift is negative from the blank and positive from the stack with no layer, so the calculation doesn't show which way it moves a threshold.", "threshold_shift_of_all_cells_V": {"mean": -0.122, "standard_error": 0.081, "cells": 127, "mean_from_the_stack_with_no_layer": 0.147}, "r2SCAN": {"vacuum_step_hafnia_less_silica_eV": 0.558, "slab_gap_eV": 1.955, "highest_filled_state_shares": {"Si": 0.0, "O": 0.94, "Hf": 0.06, "Mo": 0.0, "Lu": 0.0}, "lowest_empty_state_shares": {"Si": 0.01, "O": 0.38, "Hf": 0.0, "Mo": 0.59, "Lu": 0.02}, "threshold_shift_V": -0.954, "largest_force_left_eV_per_angstrom": 0.098, "dopants": {"Lu": {"effective_coordination_number": 5.59, "oxygen_bond_angstrom": 2.244, "share_of_its_oxygens_on_Si": 0.29, "share_of_its_oxygens_on_Hf": 0.48}, "Mo": {"effective_coordination_number": 4.21, "oxygen_bond_angstrom": 1.803, "share_of_its_oxygens_on_Si": 0.32, "share_of_its_oxygens_on_Hf": 0.37}}, "Si_O_Si_bridges": 38, "oxygens_on_one_Si": 20, "O_O_bonds": 0}, "structure_from_the_learned_potentials": {"cell_angstrom": [10.5, 10.5, 31.0], "elements": "Si O O Si Si Si Si O O Si Si O Si O O O O O O Si O O Si O O O O Si O Si O Si O O O O O O Si O O O Si O Si O Si Si O Si O Si Si O O Si O O O O O O O Si O Si O O O O O O O O O O Hf O O O O O O Hf Hf O Hf Hf Hf Hf O Hf O O Hf Hf Hf O O O O O O Hf Hf O O O O O O O Hf O O Hf O O O O O Hf O Hf O O O O O O O Hf O Hf O Hf Hf O O O Hf O Hf Hf O O O Mo O O O Mo O O O O Lu Lu O O Mo O Lu O O O O Mo Lu O", "tags": "11100111110010101000110110011010100010101011100001110010100110110111010111121121121111111211121121112122112111212211122121112212122112112111221111111111111111111111111111", "positions_angstrom": [[7.512, 7.612, 18.728], [1.103, 4.984, 11.754], [3.449, 8.895, 12.059], [3.596, 3.694, 6.699], [5.059, 10.08, 8.519], [6.553, 6.037, 13.117], [3.947, 3.164, 17.85], [0.206, 3.226, 17.28], [1.392, 1.732, 18.931], [1.863, 8.511, 11.948], [6.963, 6.134, 8.286], [6.933, 4.547, 8.577], [9.833, 10.055, 11.286], [4.485, 0.013, 5.308], [5.621, 6.322, 14.479], [4.47, 0.942, 7.823], [9.52, 0.508, 12.62], [0.477, 1.61, 7.966], [4.698, 9.013, 7.371], [1.615, 8.083, 7.158], [6.331, 4.752, 12.199], [10.491, 5.934, 9.394], [4.222, 6.594, 6.652], [7.876, 10.36, 16.046], [9.745, 3.741, 13.153], [10.227, 4.294, 7.308], [6.672, 10.283, 8.685], [4.555, 9.729, 11.219], [4.028, 5.925, 16.788], [5.058, 1.201, 6.306], [1.257, 1.787, 13.714], [3.952, 9.093, 5.907], [9.905, 0.165, 9.792], [4.401, 7.62, 5.371], [2.312, 8.982, 5.949], [0.42, 6.954, 7.085], [5.298, 9.218, 16.532], [8.428, 6.353, 7.584], [3.008, 4.016, 9.498], [5.656, 6.439, 7.394], [0.896, 9.744, 11.615], [4.059, 3.789, 8.246], [4.698, 2.351, 11.409], [3.392, 3.017, 10.707], [7.23, 3.25, 9.555], [4.502, 2.638, 5.855], [7.608, 0.792, 7.786], [0.862, 3.185, 7.783], [8.03, 2.126, 8.658], [7.248, 8.129, 10.935], [1.465, 8.068, 13.469], [1.284, 5.88, 10.439], [9.959, 5.845, 7.824], [2.048, 3.235, 6.683], [8.705, 8.851, 11.154], [10.395, 0.1, 8.22], [7.05, 7.132, 9.64], [1.39, 3.783, 9.21], [3.802, 5.15, 6.051], [4.055, 9.671, 9.69], [9.722, 1.641, 15.23], [8.996, 0.065, 7.357], [3.472, 2.889, 16.309], [4.059, 6.074, 15.189], [0.916, 9.347, 7.959], [10.44, 0.873, 13.969], [5.942, 2.655, 10.374], [6.071, 9.216, 11.06], [6.688, 1.162, 6.47], [1.486, 7.432, 10.859], [2.917, 7.122, 7.567], [4.584, 2.823, 12.946], [1.436, 0.796, 21.467], [4.909, 10.158, 19.673], [8.949, 10.093, 20.967], [6.791, 0.219, 25.691], [6.957, 3.221, 19.511], [6.284, 4.013, 15.626], [8.721, 5.995, 24.051], [9.878, 2.047, 20.522], [7.049, 9.201, 18.867], [9.985, 3.955, 23.31], [4.19, 1.621, 18.368], [0.213, 0.175, 19.833], [5.735, 6.162, 21.036], [4.738, 7.306, 19.508], [0.064, 7.135, 19.826], [3.406, 8.592, 20.391], [0.286, 2.33, 22.39], [5.319, 5.795, 24.561], [9.268, 7.446, 21.878], [5.655, 2.32, 22.649], [10.416, 5.424, 20.731], [3.631, 9.387, 24.519], [6.955, 10.09, 20.923], [10.366, 5.868, 22.783], [7.658, 7.573, 23.345], [3.667, 10.222, 21.676], [5.857, 9.81, 13.707], [0.445, 5.606, 18.159], [6.703, 4.797, 25.535], [1.461, 3.509, 21.086], [0.423, 7.496, 23.815], [5.551, 9.838, 24.501], [3.496, 5.839, 18.788], [6.619, 1.642, 20.796], [7.465, 2.662, 23.602], [6.344, 6.033, 22.899], [3.981, 2.383, 21.46], [3.523, 7.595, 22.118], [2.043, 2.458, 23.436], [0.671, 8.783, 20.837], [2.795, 0.53, 23.264], [6.117, 7.866, 24.671], [10.282, 10.39, 17.811], [4.879, 2.881, 14.894], [5.736, 1.266, 15.759], [6.436, 0.251, 22.884], [4.677, 4.082, 23.538], [2.273, 9.916, 19.301], [3.564, 6.527, 25.063], [2.987, 4.107, 22.299], [1.101, 8.023, 16.438], [5.723, 0.216, 17.915], [8.6, 9.253, 23.962], [9.944, 0.787, 23.406], [0.263, 9.94, 14.843], [8.956, 2.382, 25.64], [7.403, 2.503, 13.576], [1.892, 5.621, 23.029], [4.511, 1.273, 24.088], [0.221, 3.573, 19.426], [8.644, 4.203, 16.238], [8.233, 0.911, 24.522], [7.107, 1.625, 18.085], [10.236, 9.238, 22.715], [8.357, 4.038, 24.736], [6.327, 4.199, 21.108], [9.372, 6.506, 16.158], [7.332, 6.543, 19.898], [2.514, 7.654, 23.819], [1.51, 9.585, 23.567], [7.396, 5.801, 15.866], [3.153, 1.061, 20.108], [7.569, 7.979, 15.081], [8.278, 3.566, 10.816], [2.722, 3.965, 18.555], [8.1, 3.792, 12.657], [3.454, 7.605, 14.999], [3.886, 5.197, 20.74], [7.96, 5.472, 13.81], [2.003, 8.738, 15.146], [6.51, 8.308, 21.744], [9.163, 7.827, 18.512], [3.504, 4.818, 14.352], [5.296, 3.953, 18.355], [7.792, 2.158, 16.054], [1.006, 1.278, 16.762], [2.846, 5.563, 9.911], [2.105, 7.118, 19.408], [6.507, 9.43, 15.22], [6.915, 6.893, 17.41], [9.479, 8.851, 16.484], [8.727, 3.891, 19.074], [6.926, 7.322, 12.302], [2.642, 10.252, 15.741], [0.961, 4.907, 15.238], [10.351, 4.954, 16.576], [1.639, 3.902, 13.384], [4.568, 0.768, 11.605]]}, "structure_after_r2SCAN": {"cell_angstrom": [10.5, 10.5, 31.0], "elements": "Si O O Si Si Si Si O O Si Si O Si O O O O O O Si O O Si O O O O Si O Si O Si O O O O O O Si O O O Si O Si O Si Si O Si O Si Si O O Si O O O O O O O Si O Si O O O O O O O O O O Hf O O O O O O Hf Hf O Hf Hf Hf Hf O Hf O O Hf Hf Hf O O O O O O Hf Hf O O O O O O O Hf O O Hf O O O O O Hf O Hf O O O O O O O Hf O Hf O Hf Hf O O O Hf O Hf Hf O O O Mo O O O Mo O O O O Lu Lu O O Mo O Lu O O O O Mo Lu O", "tags": "11100111110010101000110110011010100010101011100001110010100110110111010111121121121111111211121121112122112111212211122121112212122112112111221111111111111111111111111111", "positions_angstrom": [[7.646, 7.491, 18.627], [1.144, 5.078, 11.734], [3.461, 8.904, 12.056], [3.596, 3.694, 6.699], [5.059, 10.08, 8.519], [6.611, 5.962, 13.035], [4.035, 3.03, 17.771], [0.341, 3.142, 17.162], [1.537, 1.584, 18.796], [1.887, 8.5, 11.888], [6.963, 6.134, 8.286], [6.933, 4.547, 8.577], [9.851, 10.041, 11.268], [4.485, 0.013, 5.308], [5.672, 6.208, 14.383], [4.47, 0.942, 7.823], [9.547, 0.506, 12.577], [0.477, 1.61, 7.966], [4.698, 9.013, 7.371], [1.615, 8.083, 7.158], [6.428, 4.693, 12.094], [10.491, 5.941, 9.386], [4.222, 6.594, 6.652], [8.01, 10.278, 15.861], [9.852, 3.69, 13.07], [10.227, 4.294, 7.308], [6.672, 10.283, 8.685], [4.58, 9.713, 11.21], [4.129, 5.796, 16.683], [5.058, 1.201, 6.306], [1.349, 1.72, 13.621], [3.952, 9.093, 5.907], [9.911, 0.164, 9.782], [4.401, 7.62, 5.371], [2.312, 8.982, 5.949], [0.42, 6.954, 7.085], [5.401, 9.124, 16.42], [8.428, 6.353, 7.584], [3.008, 4.026, 9.493], [5.656, 6.439, 7.394], [0.915, 9.74, 11.597], [4.059, 3.789, 8.246], [4.734, 2.347, 11.358], [3.416, 3.07, 10.727], [7.251, 3.255, 9.542], [4.502, 2.638, 5.855], [7.608, 0.792, 7.786], [0.862, 3.185, 7.783], [8.03, 2.126, 8.658], [7.267, 8.119, 10.914], [1.488, 7.948, 13.364], [1.31, 5.927, 10.397], [9.959, 5.845, 7.824], [2.048, 3.235, 6.683], [8.73, 8.833, 11.126], [10.395, 0.1, 8.22], [7.052, 7.139, 9.613], [1.39, 3.783, 9.21], [3.802, 5.15, 6.051], [4.074, 9.618, 9.68], [9.838, 1.582, 15.165], [8.996, 0.065, 7.357], [3.519, 2.749, 16.237], [4.119, 5.97, 15.093], [0.916, 9.347, 7.959], [10.528, 0.819, 13.897], [5.96, 2.638, 10.317], [6.096, 9.208, 11.045], [6.688, 1.162, 6.47], [1.541, 7.498, 10.714], [2.917, 7.122, 7.567], [4.712, 2.78, 12.895], [1.608, 0.618, 21.345], [5.056, 10.032, 19.572], [9.127, 9.901, 20.831], [6.992, 0.028, 25.579], [7.105, 3.068, 19.41], [6.346, 3.898, 15.516], [8.922, 5.804, 23.939], [10.063, 1.88, 20.416], [7.191, 9.08, 18.747], [10.186, 3.764, 23.198], [4.305, 1.483, 18.252], [0.37, 0.013, 19.709], [5.887, 6.029, 20.938], [4.87, 7.171, 19.402], [0.158, 6.981, 19.766], [3.51, 8.424, 20.287], [0.481, 2.142, 22.287], [5.52, 5.604, 24.449], [9.49, 7.246, 21.738], [5.846, 2.146, 22.563], [10.628, 5.228, 20.618], [3.833, 9.196, 24.407], [7.132, 9.933, 20.823], [10.576, 5.668, 22.68], [7.859, 7.382, 23.233], [3.82, 10.032, 21.552], [5.875, 9.724, 13.591], [0.509, 5.541, 18.046], [6.904, 4.606, 25.423], [1.672, 3.301, 20.968], [0.624, 7.305, 23.703], [5.752, 9.647, 24.389], [3.635, 5.701, 18.705], [6.825, 1.492, 20.698], [7.666, 2.471, 23.489], [6.534, 5.859, 22.78], [4.184, 2.18, 21.361], [3.742, 7.406, 22.006], [2.244, 2.267, 23.324], [0.876, 8.625, 20.731], [2.996, 0.339, 23.152], [6.318, 7.675, 24.559], [10.42, 10.28, 17.681], [4.941, 2.76, 14.835], [5.838, 1.136, 15.619], [6.638, 0.06, 22.772], [4.878, 3.891, 23.426], [2.427, 9.772, 19.167], [3.766, 6.336, 24.951], [3.18, 3.918, 22.185], [1.177, 7.947, 16.33], [5.835, 0.08, 17.827], [8.801, 9.062, 23.85], [10.145, 0.596, 23.294], [0.341, 9.858, 14.702], [9.157, 2.191, 25.528], [7.511, 2.441, 13.484], [2.093, 5.43, 22.916], [4.713, 1.082, 23.975], [0.396, 3.424, 19.333], [8.698, 4.106, 16.204], [8.434, 0.72, 24.41], [7.208, 1.504, 17.946], [10.447, 9.056, 22.617], [8.559, 3.847, 24.624], [6.501, 4.075, 20.974], [9.429, 6.409, 16.04], [7.494, 6.414, 19.793], [2.716, 7.463, 23.707], [1.711, 9.394, 23.455], [7.469, 5.698, 15.787], [3.3, 0.908, 20.008], [7.59, 7.892, 14.986], [8.347, 3.548, 10.745], [2.813, 3.839, 18.475], [8.2, 3.746, 12.593], [3.496, 7.486, 14.887], [4.057, 5.028, 20.633], [8.026, 5.411, 13.728], [2.068, 8.65, 15.025], [6.721, 8.145, 21.642], [9.294, 7.716, 18.409], [3.549, 4.725, 14.258], [5.393, 3.81, 18.257], [7.883, 2.06, 15.933], [1.171, 1.193, 16.658], [2.858, 5.58, 9.859], [2.222, 6.936, 19.329], [6.585, 9.378, 15.093], [7.005, 6.781, 17.327], [9.576, 8.758, 16.385], [8.886, 3.714, 19.001], [6.97, 7.272, 12.251], [2.728, 10.17, 15.582], [1.022, 4.872, 15.142], [10.418, 4.859, 16.496], [1.679, 3.868, 13.308], [4.552, 0.768, 11.51]]}, "run_times": ["melt and quench of 2 cells with the learned potential PET-MAD, 64 runs (170 atoms): 2,502 to 6,261 s each on 4 vCPUs (AMD EPYC, Intel Xeon).", "r²SCAN relaxation, 128 runs (170 atoms): 121 to 1,230 s each on 16 vCPUs (AMD EPYC, Intel Xeon).", "HSE06 single point, 4 runs (170 atoms): 420 to 879 s each on 16 vCPUs (AMD EPYC)."]}